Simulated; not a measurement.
{"formula": "Hf3VIn2C2", "space_group": "P3m1", "property": "relaxed structure and formation energy", "method": {"name": "r²SCAN", "program": "dft", "known_error": "On magnetic metals in our tests, it missed measured formation enthalpies by 0.08 eV per atom and volumes by 2% on average. Its competing phases and elements may have used any of our builds. Put on one zero, their energies agreed within 0.13 meV per atom in nine of ten, but about one magnetic run in fifty ended in another state."}, "notes": ["A learned potential took the relaxation's first steps, and DFT finished it. No distortion of lower symmetry was looked for, except any that an order of spins or orbitals brings, so the crystal may be unstable against one.", "The values with spin–orbit coupling rest on a further run, with no atom moved and the spins started along c. All the others leave it out.", "The hull is built from a list of measured and predicted phases of these elements, in the same method. Most of those were relaxed by a learned potential and then loosely by DFT, which in a few left the potential's cell as it was.", "In our tests the cohesive energies of 22 transition metals missed by 0.4 eV per atom on average, and a compound carries its elements' errors in proportion.", "The states at the Fermi level are averaged over about 0.1 eV.", "A label such as Hf1 counts that element's sites, in the structure's order.", "Our list of phases has no other structure of this formula, so none was compared.", "r²SCAN can give a metal moments that are too large, or that the real one lacks, and can choose the wrong order."], "caution": "Some of these results are doubtful; see the notes after them.", "values": {"formation_energy_eV_per_atom": -0.683, "energy_above_hull_meV_per_atom": 45, "cohesive_energy_eV_per_atom": 6.16, "band_gap_eV": 0.0, "states_at_fermi_level_per_eV_per_atom": 0.33, "unenhanced_sommerfeld_coefficient_mJ_per_K2_per_mol_of_atoms": 0.78, "density_g_per_cm3": 10.47, "volume_Å3_per_atom": 16.65, "magnetic_order": "antiferromagnetic", "kind_of_order_is_decided_in_this_method": true, "net_moment_μB_per_formula_unit": 0.0, "formation_energy_with_spin_orbit_eV_per_atom": -0.687, "band_gap_with_spin_orbit_eV": 0.0, "states_at_fermi_level_with_spin_orbit_per_eV_per_atom": 0.33, "dimensions_of_bonding": 3, "is_polar": true, "nearest_neighbours_Å": {"V–C": 2.12, "Hf–C": 2.24, "V–In": 2.96, "Hf–In": 3.13}, "neighbours": {"Hf1": "3 C at 2.24 Å, 3 V at 2.88 Å, 3 In at 3.14 Å and 6 Hf at 3.27 Å", "Hf2 and Hf3": "3 C at 2.25 to 2.26 Å, 9 Hf at 3.10 to 3.27 Å and 3 In at 3.13 Å", "V": "3 C at 2.12 Å, 3 Hf at 2.88 Å, 3 In at 2.96 Å and 6 V at 3.27 Å", "In1": "3 V at 2.96 Å, 3 Hf at 3.13 Å and 6 In at 3.27 Å [anticuboctahedron]", "In2": "6 Hf (3 at 3.13 and 3 at 3.14 Å) and 6 In at 3.27 Å [anticuboctahedron]", "C1": "6 Hf (3 at 2.25 and 3 at 2.26 Å) [CHf₆ octahedron, angles 87 to 93°]", "C2": "3 V at 2.12 Å and 3 Hf at 2.24 Å [CV₃Hf₃ octahedron, angles 83 to 101°]"}, "lowest_mixture_of_other_formulas": [{"formula": "Hf2InC", "space_group": "P6_3/mmc", "share_of_atoms": 0.438, "formation_energy_eV_per_atom": -0.819, "structure_is_from": "the Materials Project"}, {"formula": "Hf5In2C3", "space_group": "R-3m", "share_of_atoms": 0.312, "formation_energy_eV_per_atom": -0.889, "structure_is_by_analogy": true}, {"formula": "V2C", "space_group": "Pnma", "share_of_atoms": 0.141, "formation_energy_eV_per_atom": -0.572, "structure_is_by_analogy": true}, {"formula": "V2In5", "space_group": "P4/mbm", "share_of_atoms": 0.109, "formation_energy_eV_per_atom": -0.106, "structure_is_by_analogy": true}], "energy_above_that_mixture_meV_per_atom": 45}, "structure": {"cell": {"a": 3.265, "c": 14.426}, "sites": [["Hf", "1a", 0, 0, 0], ["Hf", "1a", 0, 0, 0.3467], ["Hf", "1b", "1/3", "2/3", 0.5177], ["V", "1b", "1/3", "2/3", 0.8488], ["In", "1a", 0, 0, 0.691], ["In", "1b", "1/3", "2/3", 0.1738], ["C", "1c", "2/3", "1/3", 0.4316], ["C", "1c", "2/3", "1/3", 0.9163]], "relaxed_in": "r²SCAN", "before_relaxation": {"source": "a calculated one from the Open Quantum Materials Database", "space_group": "P3m1", "cell": {"a": 3.265, "c": 14.493}, "sites": [["Hf", "1a", 0, 0, 0], ["Hf", "1a", 0, 0, 0.3468], ["Hf", "1b", "1/3", "2/3", 0.5178], ["V", "1b", "1/3", "2/3", 0.8493], ["In", "1a", 0, 0, 0.6926], ["In", "1b", "1/3", "2/3", 0.1734], ["C", "1c", "2/3", "1/3", 0.4318], ["C", "1c", "2/3", "1/3", 0.9158]]}}, "notes_on_the_results": {"notes": ["Through its 3 C, Hf1 shares edges with 3 V, and corners with 6 Hf (Hf–C–Hf 94°) and 3 V. Through their 3 C, Hf2 and Hf3 each share edges with 3 Hf, and corners with 9 Hf (Hf–C–Hf 93 to 180°). Through its 3 C, V shares edges with 3 Hf, and corners with 3 Hf and 6 V (V–C–V 101°). That count leaves out In.", "The formation energy is relative to hcp Hf, bcc V, tetragonal In and graphite.", "The V₂C in the mixture lies 9 meV per atom below a measured form, which is in space group Pbcn (COD 1533881).", "In its magnetic order, a distortion shifts atoms by up to 0.01 Å, which is averaged out in the structure that is given."]}, "run_times": {"relaxation_and_ground_state": ["The learned potential PET-OMat, first guess at the structure, which DFT may not use (8 atoms): 13 s on 4 vCPUs (AMD EPYC).", "r²SCAN single point, 5 runs (8 atoms): from 12 s (98 k-points, spin-polarised) to 33 s (576 k-points, spin-polarised, light settings) on 4 vCPUs (AMD EPYC), summing to 2.0 min.", "r²SCAN single point, 9 runs (spin-polarised): from 17 s (16 atoms, 225 k-points, light settings) to 83 s (32 atoms, 108 k-points, light settings) on 16 vCPUs (AMD EPYC), summing to 6.4 min.", "r²SCAN relaxation, 2 runs (spin-polarised, 5 steps): 16 s (8 atoms, 288 k-points) and 37 s (16 atoms, 140 k-points) on 16 vCPUs (AMD EPYC).", "r²SCAN single point with band energies (16 atoms, 486 k-points, bands at 260 k-points, spin-polarised): 3.2 min on 16 vCPUs (AMD EPYC).", "r²SCAN single point with density of states (16 atoms, 72 k-points, 576-point k-mesh for the density of states, spin-polarised): 69 s on 16 vCPUs (AMD EPYC).", "r²SCAN+SOC single point with density of states (16 atoms, 72 k-points, 576-point k-mesh for the density of states): 4.0 min on 16 vCPUs (AMD EPYC).", "Together these used 4.3 vCPU-hours."]}}